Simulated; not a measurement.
{"formula": "FeAs2O", "space_group": "Pmc2_1", "property": "band gap and magnetic moments under pressure", "method": {"name": "r²SCAN+rVV10, from cells of slightly less and more volume with the shape and atoms relaxed, at 0 K", "program": "dft", "known_error": "In our tests of r²SCAN on nine mostly stiff crystals without moments, the gap's dE/d ln V was on average 1.0 eV from the measured one and its dE/dP 7 meV per GPa, though a soft crystal's error per GPa can be many times that, and those tests say nothing of a magnet's slopes."}, "notes": ["Its molecules, chains or layers are only weakly bound to one another, so the modulus, and any slope per GPa, is rough.", "The remaining notes are on the crystal's structure and ground state.", "Without a U, the gap in r²SCAN+rVV10 of a compound with moments on an open d shell can be several times too narrow.", "r²SCAN+rVV10 can choose the wrong magnetic order, or give one to a crystal that really has none."], "caution": "Some of these results are doubtful; see the notes after them.", "values": {"gap_slope_with_pressure_meV_per_GPa": -114, "gap_slope_with_log_volume_eV": 3.41, "least_direct_gap_slope_with_log_volume_eV": 3.41, "log_moment_slope_with_log_volume": 0.11, "hydrostatic_bulk_modulus_GPa": 29.9}, "structure": {"cell": {"a": 3.502, "b": 7.397, "c": 5.887}, "sites": [["Fe", "2a", 0, 0.1706, 0], ["As", "2a", 0, 0.1649, 0.4225], ["As", "2b", 0.5, 0.3431, 0.6026], ["O", "2b", 0.5, 0.2324, 0.8877]], "relaxed_in": "r²SCAN+rVV10", "starting_structure": "a calculated one from the Open Quantum Materials Database"}, "ground_state": {"method": "r²SCAN+rVV10", "program": "dft", "energy_above_hull_meV_per_atom": 327, "band_gap_eV": 0.45, "magnetic_order": "antiferromagnetic"}, "notes_on_the_results": {"notes": ["With 2% less and more volume (steps of 0.02 in ln V), and the shape and atoms relaxed, in the same magnetic order, the pressure changes by +0.65 and −0.55 GPa, which is a bulk modulus of 29.9 GPa. Each 1% of volume changes a by 0.06%, b by 0.86% and c by 0.08%.", "The r²SCAN+rVV10 gap changes by −67 meV when squeezed and by +69 meV when stretched, so dE/d ln V is 3.41 eV and dE/dP is −113.9 meV per GPa.", "The gap stays direct, so the least direct gap has nearly the same slope.", "The integral of the spin density's size, which is 0.92 μB per atom, changes by −0.23% when squeezed and by +0.21% when stretched, so d ln m/d ln V is 0.11.", "In this method a strain lowers the structure's energy, so it is mechanically unstable, and these results are for it with its symmetry kept."]}, "run_times": {"this_property": ["r²SCAN+rVV10 relaxation in a fixed cell, 6 runs (16 atoms, 120 k-points, spin-polarised): from 17 s (1 step) to 42 s (6 steps) on 16 vCPUs (AMD EPYC), summing to 3.0 min.", "r²SCAN+rVV10 single point with band energies, 3 runs (16 atoms, 120 k-points, spin-polarised): from 23 s to 34 s (both of those: bands at 52 k-points) on 16 vCPUs (AMD EPYC), summing to 81 s.", "Together these used 70 vCPU-minutes."]}}